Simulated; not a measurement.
{"formula": "KMnF3", "space_group": "I4/mcm", "property": "magnetocrystalline anisotropy and orbital moments", "method": {"name": "r²SCAN with spin–orbit coupling, in the projected form, by second variation, without the spins' canting", "program": "dft", "known_error": "On insulators with first-row d³ or high-spin d⁵ ions in our tests, it missed the measured anisotropy by up to 0.35 meV per magnetic atom. On eight of those in the DFT code, second variation missed by up to 0.13 meV, which was half of that crystal's measured value, and gave the wrong sign for one with a tiny anisotropy. r²SCAN has no unique form for spins that can tilt. On 60 random magnets with small cells, in the DFT code but with older PAW data and coarser k-meshes, the spin–orbit part in its multicollinear form, which we trust less, differed from the projected form's by a median of 21%, and had the other sign for 6."}, "notes": ["Spin–orbit coupling is added to the collinear state by second variation. In r²SCAN the spin moments within atomic spheres are Mn ±4.22 μB. This calculation leaves out the U, so its moments and gap differ from the ground state's. Without spin–orbit coupling, and on a rough k-mesh, the gap is about 3.5 eV.", "The anisotropy is for 0 K, and includes the dipolar energy. We haven't tested the orbital moments against measurements.", "The remaining notes are on the crystal's structure and ground state.", "In our tests on five chlorides and bromides, the gap in r²SCAN with a U was up to 1.5 eV too narrow. We have tested no fluoride, whose gap may be several eV too narrow.", "r²SCAN+U can choose the wrong magnetic order, or give one to a crystal that really has none."], "caution": "Some of these results are doubtful; see the notes after them.", "values": {"anisotropy_constant_MJ_per_m3": 0.0019, "anisotropy_energy_meV_per_magnetic_atom": 0.0009, "easy_axis": "c", "direction_is_clear_of_the_known_error": false, "orbital_moments_μB": {"spins along c": {"Mn": 0.002}, "spins along a": {"Mn": 0.002}}}, "structure": {"cell": {"a": 5.89, "c": 8.446}, "sites": [["K", "4b", 0, 0.5, 0.25], ["Mn", "4c", 0, 0, 0], ["F", "4a", 0, 0, 0.25], ["F", "8h", 0.2126, 0.7126, 0]], "relaxed_in": "r²SCAN+U (U = 1.7 eV on Mn)", "starting_structure": "a calculated one from the Materials Project"}, "measured": ["The measured direction of the moments is along c, at 85 K, by neutron diffraction, on a powder (Knight et al., Journal of Alloys and Compounds, 2020).", "A measured direction is that of the real order, which may not be the calculated one, and can change with temperature."], "ground_state": {"method": "r²SCAN+U", "program": "dft", "energy_above_hull_meV_per_atom": 0, "magnetic_order": "antiferromagnetic"}, "notes_on_the_results": {"notes": ["In the calculated order, spins are opposed in all of the Mn–Mn pairs at 4.16 Å and in all at 4.22 Å. The real crystal's pattern can be another.", "The easy axis comes out as c. Spins at right angles to it, along a, cost 0.0009 meV per magnetic atom more, so K = 0.0019 MJ/m³. K is less than semilocal functionals usually miss by in an insulator, so which direction is easier isn't settled.", "In meV per magnetic atom, the energy along a less that along c is made of −0.0009 from spin–orbit coupling in second variation and +0.0018 from the dipolar fields between the atoms (without a sample's shape). Half the change in each element's spin–orbit energy is K +0.0000, Mn −0.0012, F +0.0002. That splits what two elements cause together equally between them, and would add up to the first part if second order were exact.", "Orbital moments are means over a site's atoms, projected on orthogonalised (Löwdin) atomic orbitals, in second variation, and positive where parallel to the atom's spin.", "The dipolar part is summed over the spin density of the run without spin–orbit coupling. It leaves out each atom's field on itself, taking an atom to be all the points that lie nearest to it. With touching spheres as the atoms, it would be +0.0023 meV per magnetic atom, in place of +0.0018.", "In its projected form, r²SCAN sees the spin density only along the direction that is being tested, so a tilt of the spins away from that direction has no exchange field. Symmetry lets the spins cant when they lie along some of these directions. The projected form leaves out the energy of that canting, which can exceed the whole anisotropy, and reverse its sign. Second variation in the multicollinear form, which includes canting but can also give an ion a false anisotropy, above all one of spin ½, would make the whole energy along a less that along c +0.0002 meV per magnetic atom, in place of +0.0009.", "The finest k-mesh has 600 points, with a smearing of 0.05 eV. The directions are compared by their free energies at that smearing. The PAW data and the cutoff, of 627 eV, are the defaults of the DFT code."]}, "run_times": {"this_property": ["r²SCAN single point (10 atoms, 75 k-points, spin-polarised): 11 s on 4 vCPUs (Intel Xeon).", "NumPy and SciPy, dipolar sum over the spin density: 7 s on 4 vCPUs (Intel Xeon).", "r²SCAN single point with force-theorem magnetic anisotropy, continued from the converged state, 2 runs (10 atoms, 75 k-points, 600-point k-mesh for the non-self-consistent bands, spin-polarised): 82 to 96 s each on 4 vCPUs (Intel Xeon).", "Together these used 13 vCPU-minutes."]}}